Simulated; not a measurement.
{"formula": "Zr2Pt3CuSi4", "space_group": "P-4m2", "property": "relaxed structure and formation energy", "method": {"name": "r²SCAN", "program": "dft", "known_error": "On alloys and other crystals with few anions or none in our tests, it missed measured formation enthalpies by 0.05 eV per atom and volumes by 1.5% on average. Its competing phases and elements may have used any of our builds. Put on one zero, their energies agreed within 0.13 meV per atom in nine of ten, but about one magnetic run in fifty ended in another state."}, "notes": ["A learned potential took the relaxation's first steps, and DFT finished it. No distortion of lower symmetry was looked for, except any that an order of spins or orbitals brings, so the crystal may be unstable against one.", "The values with spin–orbit coupling rest on a further run, with no atom moved. All the others leave it out.", "The hull is built from a list of measured and predicted phases of these elements, in the same method. Most of those were relaxed by a learned potential and then loosely by DFT, which in a few left the potential's cell as it was.", "In our tests the cohesive energies of 22 transition metals missed by 0.4 eV per atom on average, and a compound carries its elements' errors in proportion.", "The states at the Fermi level are averaged over about 0.1 eV.", "A label such as Pt1 counts that element's sites, in the structure's order.", "The formation energy is relative to ω-Zr (lower in r²SCAN than its usual form), fcc Pt, fcc Cu and diamond Si.", "Our list of phases has no other structure of this formula, so none was compared."], "values": {"formation_energy_eV_per_atom": -0.89, "energy_above_hull_meV_per_atom": 9, "cohesive_energy_eV_per_atom": 5.99, "band_gap_eV": 0.0, "states_at_fermi_level_per_eV_per_atom": 0.29, "unenhanced_sommerfeld_coefficient_mJ_per_K2_per_mol_of_atoms": 0.69, "density_g_per_cm3": 9.95, "volume_Å3_per_atom": 15.76, "magnetic_order": "none", "formation_energy_with_spin_orbit_eV_per_atom": -0.887, "band_gap_with_spin_orbit_eV": 0.0, "states_at_fermi_level_with_spin_orbit_per_eV_per_atom": 0.29, "dimensions_of_bonding": 3, "is_polar": false, "nearest_neighbours_Å": {"Pt–Si": 2.37, "Cu–Si": 2.42, "Zr–Si": 2.88}, "neighbours": {"Zr": "8 Si (4 at 2.88 and 4 at 3.49 Å), 6 Pt (2 at 3.07 and 4 at 3.08 Å) and 2 Cu at 3.07 Å", "Pt1": "4 Si at 2.42 Å, 4 Cu at 2.72 Å and 4 Zr at 3.07 Å [distorted cuboctahedron]", "Pt2": "5 Si (1 at 2.37 and 4 at 2.43 Å) and 4 Zr at 3.08 Å", "Cu": "4 Si at 2.42 Å, 4 Pt at 2.72 Å and 4 Zr at 3.07 Å [distorted cuboctahedron]", "Si1 and Si2": "4 Pt at 2.43 Å, 4 Si at 2.72 Å and 4 Zr at 3.49 Å", "Si3": "3 Pt (1 at 2.37 and 2 at 2.42 Å), 2 Cu at 2.42 Å and 4 Zr at 2.88 Å"}, "shortest_distances_of_other_pairs_Å": {"Zr–Zr": 3.85, "Pt–Pt": 3.85, "Cu–Cu": 3.85}, "lowest_mixture_of_other_formulas": [{"formula": "ZrPtCuSi2", "space_group": "I-4m2", "share_of_atoms": 0.5, "formation_energy_eV_per_atom": -0.78, "structure_is_by_analogy": true}, {"formula": "ZrPtSi", "space_group": "Pnma", "share_of_atoms": 0.3, "formation_energy_eV_per_atom": -1.236, "structure_is_from": "the Materials Project"}, {"formula": "PtSi", "space_group": "Pnma", "share_of_atoms": 0.2, "formation_energy_eV_per_atom": -0.69, "structure_is_from": "the Materials Project"}], "energy_above_that_mixture_meV_per_atom": 9}, "structure": {"cell": {"a": 3.851, "c": 10.625}, "sites": [["Zr", "2g", 0, 0.5, 0.2255], ["Pt", "1a", 0, 0, 0], ["Pt", "2g", 0, 0.5, 0.6396], ["Cu", "1b", 0.5, 0.5, 0], ["Si", "1c", 0.5, 0.5, 0.5], ["Si", "1d", 0, 0, 0.5], ["Si", "2g", 0, 0.5, 0.8623]], "relaxed_in": "r²SCAN", "before_relaxation": {"source": "a calculated one from the Alexandria database", "space_group": "P-4m2", "cell": {"a": 3.876, "c": 10.7}, "sites": [["Zr", "2g", 0, 0.5, 0.2262], ["Pt", "1a", 0, 0, 0], ["Pt", "2g", 0, 0.5, 0.6395], ["Cu", "1b", 0.5, 0.5, 0], ["Si", "1c", 0.5, 0.5, 0.5], ["Si", "1d", 0, 0, 0.5], ["Si", "2g", 0, 0.5, 0.8618]]}}, "notes_on_the_results": {"notes": ["No lower state came from starting with parallel or opposed spins."]}, "run_times": {"relaxation_and_ground_state": ["The learned potential PET-MAD, first guess at the structure, which DFT may not use (10 atoms): 11 s on 4 vCPUs (AMD EPYC).", "r²SCAN single point, 11 runs: from 10 s (10 atoms, 256 k-points, light settings) to 49 s (20 atoms, 98 k-points, spin-polarised, light settings) on 4 vCPUs (AMD EPYC), summing to 3.9 min.", "r²SCAN single point, 2 runs (20 atoms, spin-polarised, light settings): 17 s (100 k-points) and 31 s (128 k-points) on 16 vCPUs (AMD EPYC).", "r²SCAN relaxation (10 atoms, 256 k-points, 5 steps): 11 s on 16 vCPUs (AMD EPYC).", "r²SCAN single point with band energies (10 atoms, 294 k-points, bands at 149 k-points): 12 s on 16 vCPUs (AMD EPYC).", "r²SCAN single point with density of states (10 atoms, 128 k-points, 1,024-point k-mesh for the density of states): 22 s on 4 vCPUs (AMD EPYC).", "r²SCAN+SOC single point with density of states (10 atoms, 128 k-points, 1,024-point k-mesh for the density of states): 32 s on 16 vCPUs (AMD EPYC).", "Together these used 45 vCPU-minutes."]}}